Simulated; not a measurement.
{"formula": "Y2Ag2Se3S", "space_group": "Cm", "property": "Raman spectrum", "method": {"name": "harmonic modes at Γ, from force constants, Born charges and Raman tensors by perturbation theory in r²SCAN, with Placzek's formula for a powder's areas at 532 nm and 300 K, off resonance", "program": "The DFT code, with our own scripts for the modes, their symmetries and their areas", "known_error": "In our tests on 40 insulators, half of 110 measured Raman lines were met within 1.4%, and nine in ten within 7%; the line of largest area was the one that is measured strongest in 8 of 10 crystals (whose spectra we took from memory), and no efficiency was set against a measured one."}, "notes": ["Strongest means of largest area. Widths aren't calculated, and a narrow line may stand taller.", "Only a few kinds of bond are examined in naming a mode's motion, so it may also stretch others.", "Stability away from Γ wasn't calculated.", "The remaining notes are on the crystal's structure and ground state.", "r²SCAN puts Cu's and Ag's filled d levels too high, so such a compound's gap is typically 0.6 to 1.1 eV too narrow, and can close."], "caution": "Some of these results are doubtful; see the notes after them.", "values": {"lines_allowed_by_symmetry": 21, "strongest_line_cm-1": 155, "strongest_line_percent_of_area": 13, "strongest_line_efficiency_1e-9_per_cm_per_sr": 260, "total_efficiency_1e-9_per_cm_per_sr": 2100, "lines": [{"frequency_cm-1": 36, "symmetry": "A″", "area_percent_of_strongest": null, "kinetic_energy_and_motion": "Ag 90%"}, {"frequency_cm-1": 61, "symmetry": "A″", "area_percent_of_strongest": 81, "kinetic_energy_and_motion": "Ag 56%, Y 22%, Se 22%"}, {"frequency_cm-1": 63, "symmetry": "A′", "area_percent_of_strongest": 50, "kinetic_energy_and_motion": "Ag 50%, Y 30%, Se 17%"}, {"frequency_cm-1": 69, "symmetry": "A′", "area_percent_of_strongest": 39, "kinetic_energy_and_motion": "Ag 56%, Y 24%, Se 18%"}, {"frequency_cm-1": 78, "symmetry": "A′", "area_percent_of_strongest": 23, "kinetic_energy_and_motion": "Y 50%, Se 27%, Ag 21%"}, {"frequency_cm-1": 81, "symmetry": "A″", "area_percent_of_strongest": 3, "kinetic_energy_and_motion": "Ag 73%, Se 19%"}, {"frequency_cm-1": 85, "symmetry": "A′", "area_percent_of_strongest": 28, "kinetic_energy_and_motion": "Ag 66%, Y 26%"}, {"frequency_cm-1": 112, "symmetry": "A″", "area_percent_of_strongest": 6, "kinetic_energy_and_motion": "Se 77%; stretches Ag–Se"}, {"frequency_cm-1": 140, "symmetry": "A′", "area_percent_of_strongest": 27, "kinetic_energy_and_motion": "Se 54%, Y 38%"}, {"frequency_cm-1": 141, "symmetry": "A″", "area_percent_of_strongest": 44, "kinetic_energy_and_motion": "Se 62%, Y 32%"}, {"frequency_cm-1": 146, "symmetry": "A′", "area_percent_of_strongest": 33, "kinetic_energy_and_motion": "Se 62%, Y 19%, Ag 18%; stretches Ag–Se"}, {"frequency_cm-1": 150, "symmetry": "A″", "area_percent_of_strongest": 46, "kinetic_energy_and_motion": "Se 73%; stretches Ag–Se"}, {"frequency_cm-1": 155, "symmetry": "A′", "area_percent_of_strongest": 100, "kinetic_energy_and_motion": "Se 50%, Y 45%"}, {"frequency_cm-1": 167, "symmetry": "A′", "area_percent_of_strongest": 98, "kinetic_energy_and_motion": "Y 70%, Se 21%"}, {"frequency_cm-1": 168, "symmetry": "A″", "area_percent_of_strongest": 37, "kinetic_energy_and_motion": "Se 47%, Y 42%"}, {"frequency_cm-1": 171, "symmetry": "A′", "area_percent_of_strongest": 53, "kinetic_energy_and_motion": "Se 88%"}, {"frequency_cm-1": 178, "symmetry": "A″", "area_percent_of_strongest": 24, "kinetic_energy_and_motion": "Y 55%, Se 35%"}, {"frequency_cm-1": 189, "symmetry": "A′", "area_percent_of_strongest": 26, "kinetic_energy_and_motion": "Se 78%, Y 18%"}, {"frequency_cm-1": 208, "symmetry": "A″", "area_percent_of_strongest": 15, "kinetic_energy_and_motion": "S 73%, Se 20%; stretches Ag–S"}, {"frequency_cm-1": 218, "symmetry": "A′", "area_percent_of_strongest": 45, "kinetic_energy_and_motion": "S 82%"}, {"frequency_cm-1": 267, "symmetry": "A′", "area_percent_of_strongest": 17, "kinetic_energy_and_motion": "S 87%"}], "optical_modes_by_where_symmetry_allows_them": {"Raman and infrared": "12A′ + 9A″"}, "mean_electronic_permittivity": 7.64}, "structure": {"cell": {"a": 9.388, "b": 9.634, "c": 4.229, "beta": 90.67}, "sites": [["Ag", "4b", 0, 0.249, 0], ["Y", "2a", 0.2373, 0, 0.7561], ["Y", "2a", 0.7524, 0, 0.2], ["Se", "2a", 0.4467, 0, 0.2575], ["Se", "4b", 0.248, 0.2977, 0.7051], ["S", "2a", 0.0462, 0, 0.2429]], "relaxed_in": "r²SCAN", "starting_structure": "a calculated one from the Open Quantum Materials Database"}, "ground_state": {"method": "r²SCAN", "program": "dft", "energy_above_hull_meV_per_atom": 11, "magnetic_order": "none"}, "notes_on_the_results": {"notes": ["Its lines under 50 cm⁻¹ aren't counted among the strongest, in the shares or in the efficiencies. They lie close to the laser's own line, and their areas go nearly as the inverse square of an unsure frequency. As calculated, and in percent of the strongest line above 50 cm⁻¹, the area is 45 at 36 cm⁻¹.", "The line at 167 cm⁻¹ is 98% as strong as the strongest, so a small error could make them change places.", "In the vibration at 155 cm⁻¹, with the largest move of an atom taken as 0.1 Å, the first-order changes of length include +0.02 Å for Ag–S (2.64 Å long), −0.06 to 0.00 Å for Ag–Se (2.70 Å long), −0.05 to 0.00 Å for Y–S (2.75 to 2.80 Å long, and changing most at 2.80) and −0.14 to +0.10 Å for Y–Se (2.86 to 2.90 Å long, and changing most at 2.86).", "For the three strongest lines above 50 cm⁻¹, the sites with at least 15% of the kinetic energy are: Se2 (42%) and Y2 (41%) in the A′ line at 155 cm⁻¹; Y2 (38%) and Y1 (32%) in the A′ line at 167 cm⁻¹; Ag (56%) and Se2 (16%) in the A″ line at 61 cm⁻¹. An element's sites are numbered in the structure's order.", "With a least direct gap of only 1.34 eV in r²SCAN, the Raman strengths are rough, and in our test a gap of 1.2 eV gave ZnO the wrong strongest line. They grow fast as a gap narrows, so any error in the gap shows in them, and a laser of 2.33 eV that is near the real gap, or above it, gives other strengths, by resonance.", "Polar modes are given at their transverse frequencies, with only the Raman area that is scattered within about 15 cm⁻¹ of those. Their longitudinal and oblique waves scatter at other frequencies, up to 300 cm⁻¹, and are left out of the lines, the total and the shares."]}, "run_times": {"this_property": ["r²SCAN DFPT Γ-point phonons, permittivity and Born charges with their ground state (8 atoms, 135 k-points, further k-points of its own for the field's response): 48 s on 16 vCPUs (AMD EPYC).", "r²SCAN DFPT Raman tensors and χ⁽²⁾ with their ground state (8 atoms, 96 k-points, 324-point k-mesh for the density and further k-points of its own for the field's response): 7.8 min on 16 vCPUs (AMD EPYC).", "Together these used 2.3 vCPU-hours."]}}